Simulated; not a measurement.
{"formula": "YbPtGe", "space_group": "Pnma", "property": "Bader charges", "method": {"name": "r²SCAN, with Bader's analysis of the density", "program": "our DFT code", "known_error": "In our tests on over 100 crystals, our DFT code's and VASP's mean charges of an element differed by 0.01 e in the median, and by about 0.3 e at most, in perchlorates, where our DFT code's match a calculation with all the electrons."}, "notes": ["A Bader charge is not an oxidation state: in a salt it's usually smaller, and in an alloy it also counts how the atoms share the space.", "Our own script averages the atoms' charges, and gives any maximum of the density on a bond between two like atoms of a non-metal or metalloid to those atoms.", "Electrons between the atoms, as in an electride, count as an atom's unless the density has a maximum there.", "The values leave out spin–orbit coupling.", "The remaining notes are on the crystal's structure and ground state.", "A real form can lie above another if it is made at high pressure or temperature. DFT can also misrank two forms, as r²SCAN puts rutile above anatase, and hcp Co above bcc.", "r²SCAN binds trivalent Yb too weakly, by about 0.6 eV for each Yb atom beyond its usual error, and divalent YbCl₂ by 0.4, in our tests against measurement. It also puts Yb's filled 4f levels too high, which narrows the gap of a compound of divalent Yb or closes it."], "caution": "The crystal's structure or ground state is in some doubt; see the notes after the results.", "values": {"mean_charges_e": {"Yb": 1.49, "Pt": -1.39, "Ge": -0.1}, "mean_basin_volumes_Å3": {"Yb": 15.1, "Pt": 24.6, "Ge": 17.6}}, "structure": {"cell": {"a": 7.008, "b": 4.374, "c": 7.481}, "sites": [["Yb", "4c", 0.0051, 0.25, 0.2027], ["Pt", "4c", 0.2965, 0.25, 0.913], ["Ge", "4c", 0.1885, 0.25, 0.5859]], "relaxed_in": "r²SCAN", "starting_structure": "a calculated one from the Materials Project"}, "ground_state": {"method": "r²SCAN", "program": "our DFT code", "energy_above_hull_meV_per_atom": 6, "magnetic_order": "none"}, "notes_on_the_results": {"notes": ["The remaining notes are on the crystal's structure and ground state.", "The crystal lies 6 meV per atom above another structure of this formula, one built by analogy with a form of SmPtGe, in space group Pmmn.", "Spin–orbit coupling takes the ground state's density of states at the Fermi level from 0.96 to 2.05 per eV per atom. So large a change may come from a sharp peak, and is then unreliable."]}, "run_times": {"this_property": ["Our DFT code, r²SCAN single point with Bader charges (12 atoms, 384 k-points): 81 s on 4 vCPUs (AMD EPYC)."]}}